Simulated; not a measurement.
{"fragment": "CH2C(O)CHC(CH)O", "formula": "C5H4O2", "covered_by": "O*, 4 in the cell, or 3.9 a nm²", "face": "Ru(0001)", "about": "Part of a network of reactions for the thermal atomic layer deposition of Ru on itself. The slab was cut from the crystal at rev-vdW-DF2's lattice (a = 2.711, c = 4.276 Å), and is 6.4 Å thick, with its lowest 50% of atoms held. In rev-vdW-DF2's tests of this slab with Cl, CO and an adatom, a finer k-mesh than the energies' moved an energy of adsorption by up to 0.01 eV (0.5%), a wider cell (where the site was the same) by 0.01 eV (0.6%), and more held layers by 0.07 eV (3.3%), where the percentages are of those energies' mean size.", "method": "Plane-wave PAW DFT in our DFT code. rev-vdW-DF2 made the structures and vibrations, from starts that learned potentials proposed, and r²SCAN+rVV10, optB88-vdW and RPBE are single points on those structures. optB88-vdW is close kin to rev-vdW-DF2, so their agreement shows little. RPBE has no dispersion, so it binds large fragments too weakly, to the slab and to each other. A star marks what is adsorbed. Energies are electronic, with no zero-point energy unless they say so. PET-MAD ran with D3 dispersion. The slab is Ru64, with its lowest 32 atoms held, in a cell of 1.02 nm² by 22.5 Å, with a dipole correction. Its k-mesh is 2×2 shifted for structures and 3×3 shifted for energies, which are extrapolated from a Gaussian smearing of 0.2 eV. Each energy had a search for lower electronic states. rev-vdW-DF2's also tested for a magnet, and the other methods have spin only where it found one. In a bond or a structure the slab's atoms are marked (s) and the layer's (l), and z is from the slab's highest atom under the layer alone. Atoms count as bonded within 1.22 times the sum of their covalent radii plus 0.1 Å, and hollows of different stacking aren't told apart. Wavenumbers are with the slab held still, so by the reduced mass the stretch of a bond to one of its atoms is too low, by up to about half where that atom is much the lighter. The layer is held still too, so the stretch of a heavy atom's bond to one of its light atoms can be several times too low. The layer's copies are spectators, and whatever the equation names is added to them. Every structure has that same count, which stay whole on the slab but are arranged anew, and its energy is taken against the layer alone, as its own search arranged it, which needn't be the lowest way. What is added can squeeze the spectators into the rest of a small cell, which can cost more than on a wide face at this coverage. Only a metal atom that is added, bare or in a complex, may bond to spectators, and not if one of its ligands is their like. Any other bond to one counts as another species, and so as another step. Whether such a layer would form, or last at a process's temperature, isn't tested here.", "the_layer_alone_in_rev-vdW-DF2": {"copies_by_their_bonds": {"O to 3 Ru": 4}}, "known_errors": ["Against 9 binding energies of H, O and small molecules on Ru, Rh and Ir, derived from measurements, the mean absolute error was 0.33 eV (29% of the mean size) in rev-vdW-DF2, 0.49 (43%) in r²SCAN+rVV10, 0.33 (29%) in optB88-vdW and 0.29 (25%) in RPBE. In rev-vdW-DF2, all of them were too strong. RPBE's error is mostly that of NH₃ and two alkanes, which it binds too weakly or not at all. In rev-vdW-DF2, 7 differences between them of over 0.2 eV (0.61 on average) were 25% off, and 100% had the right sign. So rev-vdW-DF2 missed our pass mark (0.2 eV and 25%, with differences under 50% off and 85% right in sign). Trends between faces are barely tested. No measured case had a halogen, a precursor or a large ligand, or was on Mo or a compound.", "That check is of clean faces. Among spectators only two values were checked, water's binding among O on Ru and CO's barrier to burning among O on Rh (with 0.44 of a layer, against the measured 0.5), and the mean absolute error was 0.18 eV (20% of the mean size) in rev-vdW-DF2, 0.33 (37%) in r²SCAN+rVV10, 0.18 (21%) in optB88-vdW and 0.27 (30%) in RPBE. These are too few for a pass.", "A lower arrangement may exist. A fragment that is no step's reactant has seldom had such a start.", "Of 161 random states and tops on covered faces, a search twice as long from another seed found one lower by over 0.1 eV for 29 (18%), by 1.12 eV at most, and only a higher one for 25. It found one for 1 of the 2 that had none.", "In 14 random cases with no spin in the narrower cells, VASP's r²SCAN+rVV10 gave the saddles' heights over their two ends within 0.008 eV of this program's on average (1.0% of their mean size), and 0.04 eV at worst."], "search": "The learned potential PET-MAD relaxed 56 starts, and then 32 changes to the lowest. Some were set aside, as it broke up (6 starts); it bonded to a spectator (1 start). Another learned potential relaxed the lowest again. DFT relaxed 5 of the proposed structures.", "reaction": "5 CH4(g) + 2 H2O(g) → CH2C(O)CHC(CH)O* + 10 H2(g)", "its_energy_eV": {"covered": {"rev-vdW-DF2": 5.47, "r²SCAN+rVV10": 6.0, "optB88-vdW": 5.5, "RPBE": 8.24, "range": "2.77 eV, 44% of their mean size (0.53 eV without RPBE)", "signs": "agree"}, "clean": {"rev-vdW-DF2": 4.69, "r²SCAN+rVV10": 5.15, "optB88-vdW": 4.74, "RPBE": 7.39}}, "rise_from_the_clean_face_eV": {"rev-vdW-DF2": 0.78, "r²SCAN+rVV10": 0.85, "optB88-vdW": 0.77, "RPBE": 0.85, "range": "0.08 eV, 10% of their mean size (0.08 eV without RPBE)", "signs": "agree"}, "in_rev-vdW-DF2": {"bonded": "C to 2 Ru; C to 1 Ru (×3); O to 1 Ru (×2)", "bonded_on_the_clean_face": "C to 2 Ru; C to 1 Ru (×4); O to 1 Ru (×2)", "bonds_to_the_slab_Å": {"C1–Ru(s)": [1.98, 2.3], "C3–Ru(s)": [2.25], "O4–Ru(s)": [2.05], "C5–Ru(s)": [2.22], "C8–Ru(s)": [2.22], "O11–Ru(s)": [2.06]}, "own_bonds_Å": {"C1–C3": 1.47, "C3–O4": 1.31, "C3–C5": 1.45, "C5–C7": 1.45, "C7–C8": 1.43, "C7–O11": 1.32}, "bader_charge_e": -1.12, "bader_charges_e": {"C1": -0.34, "C3": 0.65, "O4": -1.02, "C5": -0.12, "C7": 0.65, "C8": -0.17, "O11": -1.04}, "work_function_eV": {"the_layer_alone": 5.46, "with_it": 5.25}, "wavenumbers_cm-1": "129 159 182 227 313 342 348 361 393 405 494 568 624 646 676 734 747 805 869 926 944 996 1070 1131 1223 1316 1331 1396 1430 2956 3016 3056 3106", "to_the_nearest_spectators_Å": ["H10–O(l) 2.19", "H2–O(l) 2.45", "H9–O(l) 2.64"], "structure_Å": "C1 0.00 0.00 1.59; H2 -0.80 -0.40 2.24; C3 1.38 -0.25 2.03; O4 2.31 0.67 1.99; C5 1.57 -1.66 2.28; H6 0.74 -2.20 2.74; C7 2.82 -2.38 2.14; C8 2.76 -3.81 2.16; H9 1.86 -4.25 2.59; H10 3.69 -4.32 2.43; O11 3.94 -1.71 1.98; Ru(s) 1.08 -1.41 0.13; Ru(s) -0.21 0.98 -0.12; Ru(s) 2.50 0.92 -0.04; Ru(s) 2.50 -3.75 -0.04; Ru(s) 3.91 -1.43 -0.06; O(l) 5.14 -5.33 1.13; O(l) -2.97 -0.63 1.13; O(l) -0.11 -5.32 1.18"}, "run_times": ["a search for a fragment's layers with the learned potential PET-MAD (82 atoms): 707 s on 16 vCPUs (AMD EPYC).", "anneals by molecular dynamics, and relaxations with a learned potential, and not DFT (68 atoms): 100 s on one shared H100.", "relaxations with a learned potential, and not DFT, 2 runs (68 to 79 atoms): 1 s each on one shared H100.", "rev-vdW-DF2 relaxation of a slab in our DFT code, 9 runs (68 to 79 atoms): 27 to 486 s each on 16 vCPUs (AMD EPYC, Intel Xeon).", "rev-vdW-DF2 single point on a slab in our DFT code, with a search for lower electronic states, 4 runs (68 to 79 atoms): 15 to 597 s each on 16 vCPUs (AMD EPYC, Intel Xeon).", "a search for a fragment's poses with the learned potential PET-MAD (75 atoms): 228 s on 16 vCPUs (AMD EPYC).", "a search for a fragment's poses among spectators with the learned potential PET-MAD (79 atoms): 184 s on 16 vCPUs (AMD EPYC).", "r²SCAN+rVV10 single point on a slab in our DFT code, with a search for lower electronic states, 2 runs (68 to 79 atoms): 116 to 405 s each on 16 vCPUs (AMD EPYC, Intel Xeon).", "optB88-vdW single point on a slab in our DFT code, with a search for lower electronic states, 2 runs (68 to 79 atoms): 42 to 60 s each on 16 vCPUs (AMD EPYC).", "RPBE single point on a slab in our DFT code, with a search for lower electronic states, 2 runs (68 to 79 atoms): 25 to 41 s each on 16 vCPUs (AMD EPYC).", "rev-vdW-DF2 force constants of an adsorbate by finite differences in our DFT code, 2 runs (79 atoms): 383 to 2,110 s each on 16 vCPUs (AMD EPYC, Intel Xeon)."]}